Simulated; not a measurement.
{"formula": "ZrCoAl", "space_group": "P-62m", "property": "plasma frequency and Fermi velocity", "method": {"name": "r²SCAN", "program": "The DFT code and BoltzTraP2 26.3.1", "known_error": "In our tests on 28 metals, its plasma frequencies missed the measured ones by 13% in the median and were mostly too high, most of all in the magnets Fe and FeSn, at 1.7 and 2.6 times the measured."}, "notes": ["BoltzTraP2 interpolated the bands from 198 irreducible k-points. The sums over the Fermi surface are at 300 K, without spin–orbit coupling. The plasma frequency is Drude's, unscreened. All electrons are taken to have one mean free path λ, which isn't calculated. Correlations that make electrons heavier are left out.", "These are the figures of the magnetic order that is given, and can change much with that order.", "The remaining notes are on the crystal's structure and ground state.", "r²SCAN puts the magnetic metals Cr, Fe and Co too low in energy beside many of their compounds, so one that has been made can seem unstable, most of all where that element is among its competing phases.", "r²SCAN can give a metal moments that are too large, or that the real one lacks, and can choose the wrong order."], "caution": "The crystal's structure or ground state is in some doubt; see the notes after the results.", "structure": {"cell": {"a": 7.038, "c": 3.304}, "sites": [["Zr", "3f", 0.407, 0, 0], ["Co", "1a", 0, 0, 0], ["Co", "2d", "1/3", "2/3", 0.5], ["Al", "3g", 0.7452, 0, 0.5]], "relaxed_in": "r²SCAN", "starting_structure": "a calculated one from the Open Quantum Materials Database"}, "values": {"plasma_frequency_eV": 2.46, "rms_fermi_velocity_1e5_m_per_s": 2.49, "resistivity_times_mean_free_path_1e-16_ohm_m2": 22.1, "lowest_plasma_frequency_eV": 2.06, "highest_plasma_frequency_eV": 3.1, "resistivity_times_mean_free_path_along_best_axis_1e-16_ohm_m2": 15.1, "resistivity_times_mean_free_path_along_worst_axis_1e-16_ohm_m2": 28.7, "spin_polarisation_of_current_percent": 6}, "ground_state": {"method": "r²SCAN", "program": "dft", "energy_above_hull_meV_per_atom": 9, "magnetic_order": "ferrimagnetic", "kind_of_order_is_decided_in_this_method": false}, "notes_on_the_results": {"notes": ["The plasma frequency is 2.06 eV in the ab plane and 3.10 along c, with a root mean square of 2.46.", "The resistivity times λ is 28.7 × 10⁻¹⁶ Ω m² in the ab plane and 15.1 along c, with a harmonic mean of 22.1.", "The mean plasma frequency is 1.78 eV for the majority spin and 1.69 eV for the minority spin, which add in squares. In these sums the two spins have 0.32 and 0.27 states per eV and atom, with root-mean-square velocities of 2.45 and 2.53 × 10⁵ m/s. With one relaxation time, the current's spin polarisation is 6%, in favour of the majority spin.", "The remaining notes are on the crystal's structure and ground state.", "The magnetic order is undecided, since most of the net moment is that of Co spins, alone or in chains or layers, on which the other spins' couplings largely cancel, and no order was obtained that differs only in that these alternate."]}, "run_times": {"this_property": ["r²SCAN single point with band energies, 3 runs (9 atoms, 720 k-points, spin-polarised): from 17 s (bands at 72 k-points) to 31 s (bands at 320 k-points) on 16 vCPUs (AMD EPYC), summing to 71 s.", "BoltzTraP2, band interpolation and Boltzmann transport, 2 runs (9 atoms, 11 bands): 5 s (198 irreducible k-points) and 6 s (72 irreducible k-points) on 4 vCPUs (AMD EPYC).", "Together these used 20 vCPU-minutes."]}}